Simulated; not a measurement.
{"formula": "Na8AuHg2", "space_group": "C2/m", "property": "electric field gradients and quadrupole couplings", "method": {"name": "r²SCAN", "program": "dft", "known_error": "In our tests on 74 crystals, 83 quadrupole couplings of various elements lay typically 10% from the measured ones, and within 25% four times in five, though small ones can be far off."}, "notes": ["Spin–orbit coupling is left out, which can move the gradients at and beside Au and Hg. In our tests it moved some heavy elements' by next to nothing, and Bi's in Bi₂Se₃ by over half."], "caution": "Some of these results are doubtful; see the notes after them.", "values": {"sites": null}, "structure": {"cell": {"a": 17.948, "b": 5.152, "c": 7.124, "beta": 110.32}, "sites": [["Na", "4i", 0.0975, 0, 0.4328], ["Na", "4i", 0.1575, 0, 0.9489], ["Na", "4i", 0.2982, 0, 0.718], ["Na", "4i", 0.4803, 0, 0.2146], ["Au", "2a", 0, 0, 0], ["Hg", "4i", 0.3207, 0, 0.3046]], "relaxed_in": "r²SCAN", "starting_structure": "a calculated one from the Alexandria database"}, "ground_state": {"method": "r²SCAN", "program": "dft", "energy_above_hull_meV_per_atom": 11, "magnetic_order": "none"}, "notes_on_the_results": {"notes": ["The gradients are for atoms at rest. Vzz is the tensor's principal value of largest size, in 10²¹ V/m², and η its asymmetry. C_Q is the size of eQVzz/h, for ¹⁹⁷Au, which has spin 3/2 and Q = +547 mb (Stone, IAEA, INDC(NDS)-0833, 2021). A site's number counts its element's sites in the structure's order. None is given as a value, since a gradient at Au didn't settle.", "The gradient at Au didn't settle, since its Vzz of about +2.60 changes by 0.86 on a coarser mesh of k-points.", "Vzz at other sites: Na1 −0.53, Na2 −0.50, Na3 −0.21, Na4 +0.43, Hg +3.06. Vzz at Hg is unsure, since it changes much with the k-points.", "At another element's site that isn't called unsure, a coarser mesh of k-points may change the gradient by up to a quarter, or by 0.04 × 10²¹ V/m² where it is small."]}, "run_times": {"this_property": ["r²SCAN single point with electric field gradients, 2 runs (11 atoms, 800 eV cutoff): 16 s (336 k-points) and 62 s (648 k-points) on 16 vCPUs."]}}